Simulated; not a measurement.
{"material": "amorphous SiO₂/largely crystalline HfO₂ with an oxide layer of 75% Yb and 25% Ba", "family": "dipole layers between amorphous silica and largely crystalline hafnia", "design": {"dopant": "Ba", "codopant": "Yb", "share": 75}, "added_cations_1e14_per_cm2": {"Ba": 1.81, "Yb": 5.44}, "method": "Learned potentials made this structure. NEP89 quenched the two films, and PET-MAD relaxed them, and then, with every mass set to 25 u, melted the middle of the stack at 5000 K, held it at 3200 K for 4.5 ps, cooled it to 1400 K in 9 ps and then to 100 K, and relaxed it. r²SCAN in VASP at 420 eV (PAW, Γ point, dipole correction) then relaxed it for up to 12 steps, towards 0.12 eV/Å. Atoms tagged 0 stayed where the potentials put them, and those tagged 2 moved as one body. A threshold shift is the vacuum step of a blank, which is the same stack with a layer of HfO₂, less this stack's. The learned potential is poor for open 4f shells, so it melted Lu in place of Yb, and only the DFT relaxation tells the two apart. There Yb is trivalent, with its 4f electrons held in the core, so their levels are left out of the gap. Our DFT code has no PAW file of Eu, Gd or Yb with 4f in the core, so VASP calculated these cells. The undoped ones are our DFT code's.", "check_against_measurements": "This method missed its check: for six elements, differences between mean shifts were 0.32 V off, where 0.25 was allowed and predicting no change gives 0.44. That supports a large change's direction, and not its size. The other quantities are unchecked. No measured shift was compared for Ba. No measured shift was compared for Yb.", "limits": "There is no silicon channel, gate metal or fixed charge, and the layer was put at the interface by hand. The potentials have no explicit long-range electrostatics. PET-MAD's energies favour large dipoles more than r²SCAN's do, so it probably exaggerates differences between layers. The slab's free faces can set its gap. The melt's height is fixed by an assumed volume for each oxide, which the added thickness mostly repeats.", "note": "This is one small glass. Its step scatters from glass to glass by 0.6 to 1.2 V, depending on the layer, so only the mean of many is a prediction. A state's shares are of its weight inside VASP's PAW spheres, and another division would give other shares.", "zero_of_the_shifts": "The blank only adds HfO₂ to HfO₂, which should shift nothing, yet its vacuum step lies 0.26 ± 0.05 V from that of the stack with no layer, for an unknown cause. So the zero of these shifts is unsure by about that much, and those from the blank were mostly more negative than the measured ones.", "threshold_shift_of_all_cells_V": {"mean": -0.688, "standard_error": 0.084, "cells": 128, "mean_from_the_stack_with_no_layer": -0.423}, "r2SCAN": {"vacuum_step_hafnia_less_silica_eV": 1.364, "slab_gap_eV": 3.402, "highest_filled_state_shares": {"O": 0.9, "Si": 0.0, "Hf": 0.09, "Ba": 0.0, "Yb": 0.01}, "lowest_empty_state_shares": {"O": 0.55, "Si": 0.39, "Hf": 0.0, "Ba": 0.01, "Yb": 0.05}, "threshold_shift_V": -1.818, "largest_force_left_eV_per_angstrom": 0.547, "dopants": {"Ba": {"effective_coordination_number": 4.87, "oxygen_bond_angstrom": 2.683, "share_of_its_oxygens_on_Si": 0.67, "share_of_its_oxygens_on_Hf": 0.42}, "Yb": {"effective_coordination_number": 5.67, "oxygen_bond_angstrom": 2.232, "share_of_its_oxygens_on_Si": 0.46, "share_of_its_oxygens_on_Hf": 0.62}}, "Si_O_Si_bridges": 41, "oxygens_on_one_Si": 14, "O_O_bonds": 0}, "structure_from_the_learned_potentials": {"cell_angstrom": [10.5, 10.5, 30.0], "elements": "O O Si Si Si O O O Si O O Si O O Si O Si O Si Si O O O O O Si O Si O O O O Si O Si Si O O Si O O O O Si O O O O O O Si O O Si O O O O O O Si O Si O Si Si O O O Si Si O O O O O O O Hf O O Hf O Hf O Hf Hf O Hf O Hf Hf O O Hf O O O Hf O O O O O O Hf O O Hf O O Hf O O Hf O Hf O Hf O Hf Hf Hf O Hf O Hf O O O Hf O O O O O O O O O Hf O O Hf O O O Ba O Yb O Yb O O Yb O O O Ba Yb O Yb Yb", "tags": "1110001110011001101110100001111000000010001001111010111100111110101110002211112111212211122112112221222112211121111121111221221112121211221111121111111111111111111", "positions_angstrom": [[1.708, 10.005, 10.87], [9.406, 0.785, 10.985], [1.88, 6.125, 11.611], [5.177, 0.056, 7.202], [10.236, 8.836, 7.587], [8.065, 0.122, 8.901], [1.806, 2.316, 13.33], [10.01, 2.854, 12.245], [6.58, 7.18, 13.604], [1.141, 4.42, 7.981], [4.697, 5.555, 6.021], [1.148, 3.008, 12.087], [5.316, 8.057, 14.151], [2.021, 5.082, 5.616], [1.091, 3.98, 6.415], [3.46, 8.933, 12.787], [2.352, 3.452, 17.084], [6.965, 6.523, 7.164], [9.082, 10.031, 10.02], [4.747, 3.997, 9.594], [1.488, 6.283, 10.018], [5.476, 10.496, 8.765], [7.951, 6.809, 9.587], [4.266, 1.364, 6.802], [8.49, 2.088, 7.172], [3.159, 6.142, 6.147], [2.283, 10.496, 5.831], [5.245, 0.954, 10.037], [1.342, 7.547, 12.153], [1.484, 2.244, 10.654], [5.268, 4.507, 11.068], [9.384, 10.019, 6.792], [2.674, 8.983, 6.345], [4.204, 9.258, 6.922], [2.622, 1.268, 6.815], [8.585, 3.684, 6.828], [8.774, 4.814, 8.008], [2.877, 6.382, 7.734], [2.192, 0.889, 10.07], [6.706, 0.15, 6.595], [2.934, 7.616, 5.463], [1.292, 8.655, 7.176], [7.684, 2.114, 12.783], [8.154, 0.487, 7.323], [1.854, 2.555, 6.236], [8.706, 6.258, 12.001], [3.721, 0.906, 10.553], [10.062, 3.394, 18.797], [4.278, 4.031, 13.638], [9.471, 7.399, 7.395], [4.653, 5.069, 12.491], [7.084, 4.106, 6.237], [3.195, 4.392, 9.456], [9.12, 1.461, 12.444], [6.157, 0.498, 11.237], [3.464, 6.063, 12.015], [10.009, 3.853, 5.982], [5.543, 4.683, 8.385], [1.178, 9.769, 13.539], [2.99, 7.617, 15.376], [8.063, 7.421, 11.162], [6.71, 7.914, 12.1], [1.86, 9.122, 12.285], [2.164, 1.002, 8.374], [3.776, 8.615, 14.438], [2.068, 5.464, 8.797], [1.279, 4.669, 12.035], [5.395, 2.512, 9.544], [7.762, 7.379, 14.649], [8.352, 6.4, 8.027], [6.032, 5.204, 6.911], [10.206, 9.215, 9.168], [9.337, 3.332, 22.893], [1.832, 10.193, 22.274], [1.72, 10.222, 18.952], [5.508, 5.96, 16.253], [7.565, 1.051, 20.643], [6.666, 9.214, 20.175], [3.274, 8.593, 22.722], [6.637, 9.179, 17.115], [10.2, 5.07, 20.969], [7.832, 2.013, 14.94], [9.916, 8.676, 24.537], [5.964, 3.61, 21.81], [1.862, 1.598, 24.199], [3.043, 1.556, 22.536], [5.534, 0.274, 16.435], [5.027, 5.669, 21.608], [5.449, 4.124, 15.3], [4.091, 3.375, 22.688], [8.649, 1.414, 22.688], [0.559, 0.044, 20.615], [0.283, 8.525, 20.36], [6.773, 4.749, 23.433], [5.912, 0.158, 21.646], [10.475, 10.142, 16.35], [9.728, 7.026, 22.651], [7.175, 7.74, 24.464], [5.899, 6.613, 23.512], [7.234, 6.608, 19.308], [9.842, 10.168, 22.397], [1.467, 3.548, 22.399], [1.943, 8.644, 24.352], [6.714, 2.117, 22.809], [2.508, 2.98, 18.676], [0.588, 6.919, 24.112], [1.686, 6.808, 22.414], [2.247, 1.642, 20.687], [7.477, 0.11, 18.92], [2.338, 5.026, 20.585], [1.855, 5.024, 24.422], [3.887, 1.366, 19.182], [9.678, 2.541, 15.57], [6.872, 0.008, 14.606], [8.828, 5.043, 19.248], [4.225, 10.198, 20.263], [8.682, 5.236, 22.653], [10.209, 6.437, 18.864], [0.993, 3.385, 20.356], [1.618, 4.88, 16.849], [1.113, 6.679, 20.343], [2.986, 5.169, 22.713], [0.474, 3.381, 24.093], [4.823, 7.422, 18.541], [8.345, 8.536, 23.059], [9.858, 1.416, 24.38], [3.322, 8.898, 18.949], [7.637, 4.36, 20.87], [10.223, 1.825, 21.069], [7.342, 10.33, 23.056], [5.754, 7.312, 20.482], [9.878, 5.207, 24.433], [5.818, 1.228, 18.33], [5.359, 8.384, 22.275], [7.372, 6.96, 21.991], [3.174, 7.892, 20.772], [3.904, 6.76, 23.774], [4.27, 0.017, 22.96], [4.97, 2.0, 20.806], [8.841, 7.87, 17.04], [6.97, 6.98, 17.35], [8.02, 0.891, 16.846], [8.049, 5.22, 17.378], [0.65, 10.266, 23.986], [5.984, 5.716, 13.218], [5.791, 2.143, 15.634], [4.186, 10.131, 14.884], [9.722, 5.224, 15.475], [2.023, 7.444, 18.34], [5.678, 10.015, 12.971], [1.662, 2.132, 16.458], [10.118, 1.58, 17.445], [8.635, 8.913, 11.061], [7.392, 3.966, 14.842], [3.36, 6.243, 16.989], [9.397, 0.632, 13.797], [3.881, 3.907, 16.656], [3.893, 10.376, 17.594], [7.991, 4.106, 11.045], [8.522, 9.42, 15.631], [9.522, 10.475, 18.978], [0.059, 8.611, 18.111], [0.921, 0.978, 14.735]]}, "structure_after_r2SCAN": {"cell_angstrom": [10.5, 10.5, 30.0], "elements": "O O Si Si Si O O O Si O O Si O O Si O Si O Si Si O O O O O Si O Si O O O O Si O Si Si O O Si O O O O Si O O O O O O Si O O Si O O O O O O Si O Si O Si Si O O O Si Si O O O O O O O Hf O O Hf O Hf O Hf Hf O Hf O Hf Hf O O Hf O O O Hf O O O O O O Hf O O Hf O O Hf O O Hf O Hf O Hf O Hf Hf Hf O Hf O Hf O O O Hf O O O O O O O O O Hf O O Hf O O O Ba O Yb O Yb O O Yb O O O Ba Yb O Yb Yb", "tags": "1110001110011001101110100001111000000010001001111010111100111110101110002211112111212211122112112221222112211121111121111221221112121211221111121111111111111111111", "positions_angstrom": [[1.552, 10.081, 10.789], [9.347, 0.797, 10.967], [1.739, 6.168, 11.549], [5.177, 0.056, 7.202], [10.236, 8.836, 7.587], [8.065, 0.122, 8.901], [1.835, 2.265, 13.203], [9.995, 2.835, 12.206], [6.375, 7.444, 13.391], [1.141, 4.42, 7.981], [4.697, 5.555, 6.021], [1.122, 3.03, 12.035], [5.214, 8.514, 13.83], [2.021, 5.082, 5.616], [1.091, 3.98, 6.415], [3.238, 9.108, 12.637], [2.148, 3.668, 16.863], [6.965, 6.523, 7.164], [9.067, 10.012, 10.037], [4.738, 4.063, 9.618], [1.361, 6.278, 9.946], [5.476, 10.496, 8.765], [7.978, 6.792, 9.551], [4.266, 1.364, 6.802], [8.49, 2.088, 7.172], [3.159, 6.142, 6.147], [2.283, 10.496, 5.831], [5.217, 0.964, 10.026], [1.183, 7.598, 12.04], [1.499, 2.324, 10.57], [5.303, 4.68, 11.027], [9.384, 10.019, 6.792], [2.674, 8.983, 6.345], [4.204, 9.258, 6.922], [2.622, 1.268, 6.815], [8.585, 3.684, 6.828], [8.774, 4.814, 8.008], [2.877, 6.382, 7.734], [2.158, 0.922, 10.063], [6.706, 0.15, 6.595], [2.934, 7.616, 5.463], [1.292, 8.655, 7.176], [7.604, 2.276, 12.659], [8.154, 0.487, 7.323], [1.854, 2.555, 6.236], [8.79, 6.233, 11.946], [3.697, 0.82, 10.584], [9.81, 3.623, 18.56], [4.189, 4.021, 13.423], [9.471, 7.399, 7.395], [4.534, 5.198, 12.401], [7.084, 4.106, 6.237], [3.187, 4.44, 9.473], [9.004, 1.508, 12.393], [6.174, 0.559, 11.198], [3.335, 6.151, 11.883], [10.009, 3.853, 5.982], [5.543, 4.683, 8.385], [0.9, 9.801, 13.424], [2.921, 7.703, 15.134], [8.067, 7.376, 11.127], [6.59, 7.711, 11.768], [1.64, 9.185, 12.191], [2.164, 1.002, 8.374], [3.61, 8.81, 14.256], [2.068, 5.464, 8.797], [1.201, 4.694, 11.988], [5.259, 2.538, 9.581], [7.587, 7.678, 14.384], [8.352, 6.4, 8.027], [6.032, 5.204, 6.911], [10.206, 9.215, 9.168], [9.076, 3.557, 22.633], [1.57, 10.418, 22.014], [1.458, 10.434, 18.726], [5.304, 6.191, 16.09], [7.323, 1.288, 20.42], [6.407, 9.455, 19.947], [3.013, 8.818, 22.463], [6.381, 9.42, 16.893], [9.933, 5.286, 20.722], [7.632, 2.228, 14.83], [9.655, 8.902, 24.278], [5.71, 3.834, 21.592], [1.601, 1.823, 23.939], [2.782, 1.782, 22.276], [5.283, 0.512, 16.32], [4.77, 5.904, 21.365], [5.284, 4.364, 15.129], [3.83, 3.6, 22.429], [8.388, 1.639, 22.429], [0.304, 0.268, 20.381], [0.056, 8.74, 20.13], [6.512, 4.974, 23.174], [5.647, 0.386, 21.422], [10.25, 10.324, 16.193], [9.467, 7.252, 22.392], [6.914, 7.965, 24.204], [5.638, 6.838, 23.253], [7.004, 6.846, 19.106], [9.581, 10.393, 22.138], [1.206, 3.774, 22.14], [1.682, 8.87, 24.093], [6.462, 2.339, 22.562], [2.293, 3.223, 18.455], [0.327, 7.144, 23.853], [1.424, 7.033, 22.154], [1.996, 1.865, 20.433], [7.254, 0.345, 18.737], [2.071, 5.258, 20.319], [1.594, 5.249, 24.162], [3.625, 1.585, 18.988], [9.505, 2.709, 15.376], [6.603, 0.297, 14.478], [8.579, 5.266, 19.025], [3.953, 10.418, 20.044], [8.421, 5.461, 22.394], [9.963, 6.652, 18.626], [0.736, 3.605, 20.118], [1.412, 5.092, 16.602], [0.836, 6.889, 20.11], [2.724, 5.394, 22.454], [0.213, 3.606, 23.834], [4.577, 7.658, 18.334], [8.084, 8.761, 22.799], [9.597, 1.641, 24.121], [3.055, 9.124, 18.738], [7.359, 4.582, 20.613], [9.987, 2.044, 20.811], [7.08, 10.555, 22.797], [5.516, 7.541, 20.261], [9.617, 5.432, 24.174], [5.581, 1.429, 18.142], [5.098, 8.609, 22.016], [7.108, 7.194, 21.745], [2.907, 8.118, 20.527], [3.643, 6.985, 23.514], [4.009, 0.242, 22.701], [4.719, 2.221, 20.574], [8.587, 8.107, 16.814], [6.744, 7.225, 17.17], [7.824, 1.139, 16.683], [7.801, 5.475, 17.163], [0.389, 10.491, 23.727], [5.642, 5.964, 13.346], [5.588, 2.387, 15.48], [3.85, 10.351, 14.778], [9.51, 5.468, 15.307], [1.783, 7.68, 18.077], [5.239, 10.628, 12.993], [1.467, 2.33, 16.26], [9.901, 1.796, 17.289], [8.639, 8.878, 11.065], [7.217, 4.172, 14.674], [3.176, 6.432, 16.837], [9.194, 0.675, 13.748], [3.677, 4.138, 16.432], [3.637, 10.614, 17.407], [8.049, 4.151, 10.934], [8.278, 9.642, 15.42], [9.278, 10.681, 18.778], [-0.199, 8.806, 17.914], [0.763, 1.041, 14.639]]}, "run_times": ["melt and quench of 2 cells with the learned potential PET-MAD, 64 runs (163 atoms): 3,443 to 9,035 s each on 4 vCPUs (AMD EPYC, Intel Xeon).", "r²SCAN relaxation in VASP, 128 runs (163 atoms): 1,469 to 5,126 s each on 16 vCPUs (AMD EPYC, Intel Xeon).", "HSE06 single point in VASP, 4 runs (163 atoms): 1,320 to 2,649 s each on 16 vCPUs (AMD EPYC, Intel Xeon)."]}